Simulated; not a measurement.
{"formula": "BaAg2SnS4", "space_group": "I222", "property": "the gap and the moments in a hybrid functional", "method": {"name": "a hybrid functional, starting from the crystal as relaxed in r²SCAN", "program": "dft", "settings": {"hybrid": "PBE0"}, "run_in": "PBE0", "as_run": ["The DFT code calculated the crystal as relaxed in r²SCAN, with no atom moved, in PBE0, which has 25% exact exchange at every range, with the rest of exchange and correlation from PBE."], "in_general": "Bands and any moments are made self-consistent in the hybrid from the ground state's magnetic order, with atoms held and without spin–orbit coupling. The less a crystal screens, the more exact exchange it needs. In our tests against 125 nonmagnetic solids' measured gaps, HSE06 was mostly nearer where PBE0 gave under 5 eV, which averaged 0.5 too wide. PBE0 was nearer above. Beyond 6.5 eV both fell short. The DFT code gives the levels and the moments, and our own scripts find the band edges among them."}, "notes": ["The DFT code calculated the crystal as relaxed in r²SCAN, with no atom moved, in PBE0, which has 25% exact exchange at every range, with the rest of exchange and correlation from PBE."], "values": {"band_gap_by_PBE0_in_eV": 2.05}, "structure": {"cell": {"a": 6.862, "b": 7.232, "c": 8.188}, "sites": [["Ag", "4i", 0, 0, 0.3134], ["Ba", "2b", 0.5, 0, 0], ["Sn", "2d", 0, 0.5, 0], ["S", "8k", 0.2031, 0.3088, 0.1701]], "relaxed_in": "r²SCAN", "starting_structure": "a measured one from the Crystallography Open Database"}, "notes_on_the_results": {"notes": ["Band gap (PBE0): 2.05 eV, indirect, from the zone-boundary point k = (0, 0, 1) to Γ. The least direct gap is 2.63 eV, at the zone-boundary point k = (0, 0, 1). r²SCAN's own gap is 0.82 eV, and its least direct gap is 1.30 eV. Here k is in the reciprocal axes of the conventional cell."]}, "run_times": {"this_calculation": ["PBE0 single point (8 atoms, 96 k-points): 16 s on 16 vCPUs (AMD EPYC)."]}}